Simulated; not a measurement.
{"step": "Al(CH3)F2* → Al(CH3)F* + F*", "face": "Pt(111)", "about": "Part of a network of reactions for the thermal atomic layer deposition of Pt on itself. The slab was cut from the crystal at rev-vdW-DF2's lattice (a = 3.954 Å), and is 6.8 Å thick, with its lowest 50% of atoms held. In rev-vdW-DF2's tests of this slab with Cl, CO and an adatom, a finer k-mesh than the energies' moved an energy of adsorption by up to 0.02 eV (1.5%), a wider cell (where the site was the same) by 0.03 eV (1.7%), and more held layers by 0.04 eV (2.7%), where the percentages are of those energies' mean size.", "method": "Plane-wave PAW DFT in our DFT code. rev-vdW-DF2 made the structures and vibrations, from starts that learned potentials proposed, and r²SCAN+rVV10, optB88-vdW and RPBE are single points on those structures. optB88-vdW is close kin to rev-vdW-DF2, so their agreement shows little, and RPBE has no dispersion, so it binds large fragments too weakly. A star marks what is adsorbed. Each fragment is alone in its cell on a clean face, where a film that grows is crowded and rough. Energies are electronic, with no zero-point energy unless they say so. The slab is Pt76, with its lowest 38 atoms held, in a cell of 1.29 nm² by 25 Å, with a dipole correction. Its k-mesh is 2×2 shifted for structures and 3×3 shifted for energies, which are extrapolated from a Gaussian smearing of 0.2 eV. Each energy had a search for lower electronic states. rev-vdW-DF2's also tested for a magnet, and the other methods have spin only where it found one. Wavenumbers are with the slab held still, so by the reduced mass the stretch of a bond to one of its atoms is too low, by up to about half where that atom is much the lighter. Reactants and products are each at their lowest found, and apart, from runs that aren't among those timed here. Free molecules and solids were relaxed in rev-vdW-DF2 too, in cells and meshes of their own, and each method has one cutoff for them and the slab. Atoms count as bonded within 1.22 times the sum of their covalent radii plus 0.1 Å, and hollows of different stacking aren't told apart.", "search": "The learned potential PET-MAD began 18 scans and 40 guesses with the bonds half made, and refined the lowest, which it also tried at 24 other places. Another learned potential climbed from 32 copies of the lowest tops. DFT tried 2 of the lowest paths, and a lower one may exist. Moves between sites and conformers are taken to be faster than the step. One calculator jumped between all these structures, which is the likely cause of any warning on its trajectory's energy.", "known_errors": ["Against 15 barriers of small molecules on Ru, Rh, Ir and NiAl, derived from measurements (three are those of functionals that match molecular beams, one of them RPBE), the mean absolute error was 0.41 eV (46% of the mean size) in rev-vdW-DF2, 0.50 (55%) in r²SCAN+rVV10, 0.35 (39%) in optB88-vdW and 0.16 (18%) in RPBE. On average rev-vdW-DF2 put the 7 from the gas 0.56 eV (77%) too low, the 5 splittings on the surface 0.29 eV (31%) too low and the 3 recombinations 0.28 eV (22%) too high. In rev-vdW-DF2, 29 differences between them of over 0.2 eV (0.87 on average) were 58% off, and 86% had the right sign. So rev-vdW-DF2 missed our pass mark (0.2 eV and 25%, with differences under 50% off and 85% right in sign). RPBE met it. Trends between faces are barely tested. No measured case had a halogen, a precursor or a large ligand, or was on Mo or a silicide.", "In all 26 whole reactions that were checked against tabulated enthalpies (of metal halides, carbonyls and RuO₄), all four methods put the way from the gaseous precursor to the film too far uphill, by a mean 1.6 to 1.9 eV a molecule (47% to 57% of the mean size). Their spread doesn't show this error, and how it's shared among the steps is unknown.", "A random 162 steps were searched again on PET-MAD alone, about three times as hard and from another seed. In rev-vdW-DF2 its top was over 0.1 eV lower (about 14% of a typical barrier) in 24, and that much higher in 11. Only 10 of the lower ones were converged saddles that lead to the products, and those were at most 0.5 eV lower.", "As a test of the program alone, VASP made r²SCAN+rVV10 single points on the same structures for 1099 steps of smaller fragments without spin. Its barriers differed from our DFT code's by a mean 0.004 eV (0.6% of their mean size), and by at most 0.03."], "outcome": "The top is a saddle that was converged on DFT's forces, with a negative curvature along its mode. DFT relaxations from its two sides gave the structures before and after it. Those could stop at 0.05 eV/Å, so either may be a shelf and no true minimum.", "top_above_the_reactants_eV": {"rev-vdW-DF2": 1.36, "r²SCAN+rVV10": 1.32, "optB88-vdW": 1.43, "RPBE": 1.47, "range": "0.15 eV, 11% of their mean size (0.11 eV without RPBE)"}, "top_above_the_free_molecule_eV": {"rev-vdW-DF2": -0.4, "r²SCAN+rVV10": -0.87, "optB88-vdW": -0.35, "RPBE": 0.62, "range": "1.49 eV, 266% of their mean size (0.52 eV without RPBE)", "signs": "differ, but only by RPBE's"}, "reaction_energy_eV": {"rev-vdW-DF2": 1.47, "r²SCAN+rVV10": 1.44, "optB88-vdW": 1.54, "RPBE": 1.51, "range": "0.10 eV, 7% of their mean size (0.10 eV without RPBE)", "signs": "agree"}, "rates": {"about": "By transition-state theory, at kT/h over the highest in free energy of the top and the two sides, with no tunnelling, diffusion or count of equivalent paths. Where two fragments meet, a constant is per site, and is to be multiplied by both coverages. The adsorbate's atoms vibrate harmonically on a rigid slab, with imaginary modes and those under 50 cm⁻¹ raised to that, which understates the entropy of what is loosely bound.", "°C": [200, 300, 400], "forward": {"rev-vdW-DF2_zero_point_change_to_the_top_eV": -0.02, "rev-vdW-DF2_prefactor_over_the_top_at_300_°C_per_s": "1.2e+12", "log10_rate_constant_per_s": {"rev-vdW-DF2": [-2.6, 0.3, 2.1], "r²SCAN+rVV10": [-2.2, 0.5, 2.4], "optB88-vdW": [-3.3, -0.4, 1.6], "RPBE": [-3.3, -0.6, 1.3], "range": [1.1, 1.1, 1.1], "range_without_RPBE": [1.1, 0.9, 0.8]}}, "backward": {"rev-vdW-DF2_zero_point_change_to_the_top_eV": -0.01, "rev-vdW-DF2_prefactor_over_the_top_at_300_°C_per_s": "1.2e+12", "log10_rate_constant_per_s": {"rev-vdW-DF2": [13.0, 13.1, 13.0], "r²SCAN+rVV10": [13.0, 13.1, 13.0], "optB88-vdW": [13.0, 13.1, 13.0], "RPBE": [12.7, 12.6, 12.5], "range": [0.3, 0.5, 0.5], "range_without_RPBE": [0.0, 0.0, 0.0]}}, "from_the_gas": {"about": "Of an ideal gas that is trapped at every collision, and then either leaves or takes this step, on 15 sites a nm².", "collisions_per_site_and_s_at_10_Pa": [9000.0, 8200.0, 7600.0], "log10_chance_per_collision": {"rev-vdW-DF2": [-1.7, -2.0, -2.2], "r²SCAN+rVV10": [0.0, 0.0, 0.0], "optB88-vdW": [-2.3, -2.4, -2.6], "RPBE": [-12.1, -10.8, -9.8], "range": [12.1, 10.8, 9.8], "range_without_RPBE": [2.3, 2.4, 2.6]}}}, "in_rev-vdW-DF2": {"apart": {"Al(CH3)F2*": "Al to 2 Pt; C to 1 Pt", "Al(CH3)F*": "Al to 3 Pt; C to 1 Pt", "F*": "F to 1 Pt"}, "along_the_path": {"before": {"eV_against_the_top_on_the_structures_mesh": -1.36, "parting_Al1–F7_Å": 1.67, "bonded": "Al to 2 Pt; C to 1 Pt"}, "top": {"eV_against_the_top_on_the_structures_mesh": 0.0, "parting_Al1–F7_Å": 3.0, "bonded": "Al to 3 Pt; C to 1 Pt; F to 1 Pt"}, "after": {"eV_against_the_top_on_the_structures_mesh": 0.0, "parting_Al1–F7_Å": 3.36, "bonded": "Al to 3 Pt; C to 1 Pt; F to 1 Pt"}}, "at_the_top": {"bonds_to_the_slab_Å": {"Al1–Pt(s)": [2.4, 2.49, 2.53], "C2–Pt(s)": [2.13], "F7–Pt(s)": [2.01]}, "own_bonds_Å": {"Al1–C2": 2.4, "C2–H3": 1.1, "C2–H4": 1.1, "C2–H5": 1.1, "Al1–F6": 1.65}, "bader_charge_e": 0.73, "bader_charges_e": {"Al1": 2.27, "C2": -0.28, "H3": 0.09, "H4": 0.03, "H5": 0.07, "F6": -0.86, "F7": -0.6}, "work_function_eV": {"clean": 5.95, "with_it": 6.15}, "d_band_centre_of_the_bonded_atoms_when_clean_eV": -2.18, "largest_move_of_a_slab_atom_Å": 0.26, "wavenumbers_cm-1": "37i 76 85 105 128 156 186 194 206 273 425 444 730 789 843 1197 1368 1429 2895 2986 2997", "structure_Å": "Al1 0.00 0.00 1.89; C2 0.59 2.29 2.32; H3 1.38 1.71 2.83; H4 -0.39 2.23 2.82; H5 0.90 3.34 2.35; F6 -0.20 -0.38 3.49; F7 2.97 0.43 2.08; Pt(s) -1.72 0.06 0.09; Pt(s) 0.92 -1.14 -0.01; Pt(s) 0.54 1.83 0.24; Pt(s) 3.15 0.61 0.08"}}, "notes": ["No barrier was sought between the gas and its adsorbed state.", "In rev-vdW-DF2, r²SCAN+rVV10, optB88-vdW, RPBE the top lies below the reactants or the products, so the barrier is only the rise to the higher of those."], "doubts": ["Some of these results are doubtful; see the notes after them."], "notes_on_the_results": {"doubts": ["Al(CH3)F2* is 0.76 eV higher in rev-vdW-DF2 in the lowest pose found with no bond past the usual limit.", "Al(CH3)F* is 0.49 eV higher in rev-vdW-DF2 in the lowest pose found with no bond past the usual limit."]}, "run_times": ["a search for a fragment's poses with the learned potential PET-MAD (83 atoms): 605 s on 16 vCPUs (Intel Xeon).", "a search for a step's saddles with the learned potential PET-MAD (83 atoms): 1,809 s on 16 vCPUs (Intel Xeon).", "rev-vdW-DF2 search for a saddle and its ends in our DFT code, with the learned potential PET-MAD choosing the steps, 2 runs (83 atoms): 784 to 1,071 s each on 16 vCPUs (AMD EPYC, Intel Xeon).", "rev-vdW-DF2 relaxation of a slab in our DFT code (76 atoms): 85 s on 16 vCPUs (Intel Xeon).", "rev-vdW-DF2 single point on a slab in our DFT code, with a search for lower electronic states, 3 runs (76 to 83 atoms): 26 to 650 s each on 16 vCPUs (AMD EPYC).", "r²SCAN+rVV10 single point on a slab in our DFT code, with a search for lower electronic states, 2 runs (76 to 83 atoms): 201 to 348 s each on 16 vCPUs (AMD EPYC, Intel Xeon).", "optB88-vdW single point on a slab in our DFT code, with a search for lower electronic states, 2 runs (76 to 83 atoms): 106 to 325 s each on 16 vCPUs (AMD EPYC, Intel Xeon).", "RPBE single point on a slab in our DFT code, with a search for lower electronic states, 2 runs (76 to 83 atoms): 75 to 88 s each on 16 vCPUs (AMD EPYC, Intel Xeon).", "searches for saddles and their ends with a learned potential, and not DFT (83 atoms): 29 s on one shared H100.", "rev-vdW-DF2 force constants of an adsorbate by finite differences in our DFT code, 2 runs (83 atoms): 446 to 524 s each on 16 vCPUs (AMD EPYC)."]}